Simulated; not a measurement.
{"formula": "K2PuHfS4", "space_group": "P2/m", "property": "magnetic ground state among collinear orders", "method": {"name": "r²SCAN", "program": "dft", "known_error": "On compounds of Ce, Yb and the actinides in our tests, it told rightly whether a magnet has a net moment or is an antiferromagnet in 29 of 41, and gave moments to 30 of 43 that have no magnetic order."}, "notes": ["The moments are spins alone, and a site's is that within a sphere whose radius is about 0.4 of its atom's shortest bond.", "A label such as S1 counts that element's sites, in the structure's order.", "The values with spin–orbit coupling rest on a further run, with no atom moved and the spins started along c. All the others leave it out. A small change in an actinide's spin doesn't show that the coupling matters little.", "A partly filled 5f shell has several states in r²SCAN, and a calculation can end in one that is up to 0.1 eV per atom above the lowest, with another gap and another ranking of the magnetic orders. In our tests, r²SCAN's volumes for metals with moments on plutonium ran from 6% too small to 10% too large.", "The moments on plutonium are the spins alone, without the orbital moment, which opposes the spin and is usually as large or larger. The real moments on plutonium, and their order, may be quite different, and in many such metals they vanish. With five 5f electrons plutonium's real moment is about 1 μB at most, and with six it is zero, so a larger spin here doesn't mean a larger real moment.", "DFT can miss strong correlation in the 5f bands of plutonium, so the real states at the Fermi level may be quite different.", "r²SCAN can give a metal moments that are too large, or that the real one lacks, and can choose the wrong order."], "caution": "Some of these results are doubtful; see the notes after them.", "structure": {"cell": {"a": 6.91, "b": 3.903, "c": 7.641, "beta": 106.8}, "sites": [["K", "1a", 0, 0, 0], ["K", "1e", 0.5, 0.5, 0], ["Pu", "1f", 0, 0.5, 0.5], ["Hf", "1g", 0.5, 0, 0.5], ["S", "2m", 0.2605, 0, 0.7035], ["S", "2n", 0.2878, 0.5, 0.3036]], "relaxed_in": "r²SCAN", "starting_structure": "a calculated one from the Alexandria database"}, "values": {"magnetic_order": "antiferromagnetic", "kind_of_order_is_decided_in_this_method": false, "net_moment_μB_per_formula_unit": 0.0, "site_moments_μB": {"Pu": [4.93, -4.93], "Hf": [0.09, -0.09, 0.0], "S1": [0.04, -0.04]}, "with_spin_orbit": {"sizes_of_spin_moments_μB": {"Pu": 4.73}}, "without_it_on_the_same_k_points": {"sizes_of_spin_moments_μB": {"Pu": 4.93}}, "list_of_orders": [{"order": "the ground state's order (spins opposed in none of the Pu–Pu pairs at 3.91 Å, half at 6.93 Å and none at 7.64 Å)", "energy_meV_per_magnetic_atom": -3.5}, {"order": "spins opposed in none of the Pu–Pu pairs at 3.91 Å, half at 6.93 Å and all at 7.64 Å", "energy_meV_per_magnetic_atom": -3.2}, {"order": "spins opposed in none of the Pu–Pu pairs at 3.91 Å, none at 6.93 Å and all at 7.64 Å", "energy_meV_per_magnetic_atom": -3.1}, {"order": "spins opposed in none of the Pu–Pu pairs at 3.91 Å, all at 6.93 Å and none at 7.64 Å", "energy_meV_per_magnetic_atom": -0.2}, {"order": "parallel spins", "energy_meV_per_magnetic_atom": 0}, {"order": "spins opposed in all of the Pu–Pu pairs at 3.91 Å, all at 6.93 Å and none at 7.64 Å", "energy_meV_per_magnetic_atom": 62}]}, "ground_state": {"method": "r²SCAN", "program": "dft", "energy_above_hull_meV_per_atom": 29}, "notes_on_the_results": {"notes": ["By their coarse meshes of k-points, the list's energies can be several meV off.", "The magnetic order is undecided, since the lowest states are too close to rank with confidence. One of them has a net moment of 5.7 μB per formula unit, and the values are for another. Spins are parallel out to 3.90 Å, and opposed in half of the Pu–Pu pairs at 6.91 Å and in none at 7.64 Å. The spins form (100) layers 6.6 Å apart, two up and two down.", "This is the lowest state found from 12 collinear starts. The list's distances and energies, per Pu, are from rougher runs with fewer k-points, on the structure relaxed from parallel spins. With the two compared states relaxed and with the full k-points, this state lies 2.9 meV per Pu below parallel spins. The list leaves out further states, from +1.1 up.", "Spin–orbit coupling takes the ground state's density of states at the Fermi level from 0.38 to 0.70 per eV per atom. So large a change may come from a sharp peak, and is then unreliable."]}}